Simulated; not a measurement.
{"formula": "AuSnS2", "space_group": "R-3m", "property": "Mössbauer parameters", "of": {"nucleus": "197Au"}, "method": {"name": "r²SCAN+rVV10", "program": "dft", "known_error": "Those of linear gold(I) were 11 to 38% too small, and those of square-planar gold(III) up to 1.9 mm/s off, most of all where the measured one is near zero."}, "notes": ["Spin–orbit coupling is left out, which can move the gradients at and beside Au and Sn. In our tests it moved some heavy elements' by next to nothing, and Bi's in Bi₂Se₃ by over half."], "structure": {"cell": {"a": 3.994, "c": 22.044}, "sites": [["Au", "3a", 0, 0, 0], ["Sn", "3b", 0, 0, 0.5], ["S", "6c", 0, 0, 0.1023]], "relaxed_in": "r²SCAN+rVV10", "starting_structure": "a calculated one from the Alexandria database"}, "values": {"sites": {"Au": {"isomer_shift_mm_per_s": null, "quadrupole_splitting_mm_per_s": -5.02, "Vzz_1e21_V_per_m2": -47.3, "asymmetry": 0, "Vzz_axis": "along c (towards a neighbouring S)"}}}, "ground_state": {"method": "r²SCAN+rVV10", "program": "dft", "energy_above_hull_meV_per_atom": 174, "magnetic_order": "none"}, "notes_on_the_results": {"notes": ["The parameters are for atoms at rest. Velocities are for the γ ray of 77.3 keV. The splitting has the sign of eQVzz, for the ground level's tabulated quadrupole moment Q of +547 mb (Stone, IAEA, INDC(NDS)-0833, 2021).", "At Au the isomer shift comes out as +2.37 mm/s.", "By Löwdin's projections in the DFT code, Au's d orbitals hold 9.65 electrons, and dxy + dx²−y² − (dxz + dyz)/2 − dz² is +0.28, with z along the axis of Vzz. These counts move charge from anions to cations, so they compare only between sites with like neighbours, and to about 0.03 electron. A positive imbalance makes Vzz more positive, but uneven p orbitals, which aren't counted, often outweigh it.", "The isomer shift is against a source in Pt, from the density at the nucleus by a straight line that is fitted to the measured shifts of 12 sites. It misses those by nearly a fifth of their range, so the shift isn't given as a value."]}, "run_times": {"this_property": ["r²SCAN+rVV10 single point with electric field gradients (4 atoms, 10,800 k-points): 76 s on 4 vCPUs (Intel Xeon).", "r²SCAN+rVV10 single point with electric field gradients on a coarser k-mesh as a check (4 atoms, 4,624 k-points): 67 s on 4 vCPUs (Intel Xeon).", "r²SCAN+rVV10 single point (4 atoms, 2,646 k-points): 45 s on 4 vCPUs (Intel Xeon).", "Together these used 13 vCPU-minutes."]}}